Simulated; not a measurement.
{"formula": "KSb3O4Cl2", "space_group": "Amm2", "property": "Bader charges", "method": {"name": "r²SCAN, with Bader's analysis of the density", "program": "our DFT code", "known_error": "In our tests on over 100 crystals, our DFT code's and VASP's mean charges of an element differed by 0.01 e in the median, and by about 0.3 e at most, in perchlorates, where our DFT code's match a calculation with all the electrons."}, "notes": ["A Bader charge is not an oxidation state: in a salt it's usually smaller, and in an alloy it also counts how the atoms share the space.", "Our own script averages the atoms' charges, and gives any maximum of the density on a bond between two like atoms of a non-metal or metalloid to those atoms.", "The values leave out spin–orbit coupling.", "The remaining notes are on the crystal's structure and ground state.", "The gap in r²SCAN is typically 20 to 30% too narrow, by our tests."], "structure": {"cell": {"a": 5.388, "b": 5.381, "c": 12.714}, "sites": [["K", "2a", 0, 0, 0], ["Sb", "2a", 0, 0, 0.2733], ["Sb", "2b", 0.5, 0, 0.4358], ["Sb", "2b", 0.5, 0, 0.7694], ["O", "8f", 0.2624, 0.2372, 0.3525], ["Cl", "2a", 0, 0, 0.6306], ["Cl", "2b", 0.5, 0, 0.1146]], "relaxed_in": "r²SCAN", "starting_structure": "a calculated one, made by putting other elements into a structure from the Materials Project or the Crystallography Open Database and relaxing it with the learned potential PET-OMat"}, "values": {"mean_charges_e": {"K": 0.84, "Sb": 1.95, "O": -1.29, "Cl": -0.77}, "mean_basin_volumes_Å3": {"K": 17.5, "Sb": 18.6, "O": 13.4, "Cl": 28.7}}, "ground_state": {"method": "r²SCAN", "program": "our DFT code", "energy_above_hull_meV_per_atom": 44, "magnetic_order": "none"}, "run_times": {"this_property": ["Our DFT code, r²SCAN single point with Bader charges (10 atoms, 200 k-points): 33 s on 4 vCPUs (Intel Xeon)."]}}